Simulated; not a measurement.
{"formula": "La6Sb2AsSe3", "space_group": "C2/m", "property": "orbital make-up of the electronic states", "method": {"name": "r²SCAN+rVV10, with Löwdin's projections of the states", "program": "our DFT code", "known_error": "In our tests on 61 crystals, our DFT code and VASP agreed within 0.05 eV on a centre and 1 point on a share nine times in ten, but another choice of orbitals often changes a share by 10 to 60% of itself, and typically moves a centre by 0.1 eV, or by 0.3 for an early metal's d and 0.7 for a metal's p."}, "notes": ["Our DFT code projects the states on free atoms' orbitals, made orthogonal by Löwdin's method, and our own script averages over energy, so counts and shares are approximate.", "A shell's centre is the mean energy of the middle 80% of its filled states, over all its element's atoms, and its marks are the means around their 10% and 90% points. Its count includes its share of the bonds, so a formally empty shell has one too.", "Energies are from the Fermi level, and states are counted down to −12 eV, or −17 for La 5d, Sb 5s, Sb 5p, As 4s, As 4p and Se 4p. A shell may have gaps between its marks, so its centre is a mean and needn't be a level. Weight in a distant band can pull a mark far out, and the centre too.", "Densities of states are of both spins, and are converged to about 5%, except beside narrow peaks and in dips. Those at the Fermi level are averaged over about 0.1 eV, so beside a steep edge they take in its tail.", "The rest of the states lies in shells that aren't named, such as most elements' outer s, or in no orbital, as between the atoms. Most metals' empty p shells aren't projected on, so their neighbours' counts and shares take in part of that weight.", "The d shell of La is wide enough to take in part of the neighbours' states, so its weight in the filled states and at the Fermi level can be too high.", "The f shell of La is empty in the free atom, so its count is mixed in from other states, and its weight in the filled states and at the Fermi level depends much on the projection.", "These states are calculated without spin–orbit coupling, which would split Sb 5p and Se 4p."], "structure": {"cell": {"a": 19.239, "b": 4.427, "c": 8.832, "beta": 102.88}, "sites": [["La", "4i", 0.1631, 0, 0.0746], ["La", "4i", 0.1637, 0, 0.5899], ["La", "4i", 0.4973, 0, 0.2399], ["Sb", "4i", 0.3336, 0, 0.6663], ["As", "2a", 0, 0, 0], ["Se", "2c", 0, 0, 0.5], ["Se", "4i", 0.3318, 0, 0.1653]], "relaxed_in": "r²SCAN+rVV10", "starting_structure": "a calculated one from the Alexandria database"}, "values": {"filled_shells": {"La 5d": {"electrons_per_atom": 2.0, "centre_eV": null, "lower_mark_eV": null, "upper_mark_eV": -0.4}, "La 4f": {"electrons_per_atom": 0.2, "centre_eV": -2.18, "lower_mark_eV": -4.6, "upper_mark_eV": -0.2}, "Sb 5s": {"electrons_per_atom": 1.4, "centre_eV": -9.22, "lower_mark_eV": -9.4, "upper_mark_eV": -8.9}, "Sb 5p": {"electrons_per_atom": 3.7, "centre_eV": -2.36, "lower_mark_eV": -3.3, "upper_mark_eV": -1.8}, "As 4s": {"electrons_per_atom": 1.5, "centre_eV": -10.58, "lower_mark_eV": -10.6, "upper_mark_eV": -10.5}, "As 4p": {"electrons_per_atom": 3.8, "centre_eV": -2.61, "lower_mark_eV": -3.3, "upper_mark_eV": -2.1}, "Se 4p": {"electrons_per_atom": 4.5, "centre_eV": -4.27, "lower_mark_eV": -4.8, "upper_mark_eV": -3.3}}, "states_at_the_fermi_level_per_eV_per_atom": 0.4, "mean_states_per_eV_per_atom_in_ranges_from_the_fermi_level": {"−1.5 to 0 eV": 0.17, "−0.3 to 0 eV": 0.36, "0 to 0.3 eV": 0.44, "0 to 1.5 eV": 0.95}, "shares_at_the_fermi_level_percent": {"La 5d": 73, "La 4f": 14, "Sb 5p": 4, "Se 4p": 3, "As 4p": 1, "the rest": 5}, "states_at_the_fermi_level_per_eV_per_atom_of_its_element": {"La 5d": 0.59, "La 4f": 0.11, "Sb 5s": 0.002, "Sb 5p": 0.092, "As 4s": 0.001, "As 4p": 0.061, "Se 4p": 0.053}}, "ground_state": {"method": "r²SCAN+rVV10", "program": "our DFT code", "energy_above_hull_meV_per_atom": 15, "magnetic_order": "none"}, "notes_on_the_results": {"notes": ["Part of La 5d lies far down, among the s bands, which pull its lower mark down to −8.2 eV, and can pull its centre too, which comes out at −3.00 eV, so neither is given as a value.", "Within 1.5 eV of the Fermi level the density of states, per eV and atom and averaged over about 0.1 eV, is highest (3.72) at the upper end of that range. Within 1.5 eV of the Fermi level it is lowest (0.007) at −1.30 eV."]}, "run_times": {"this_property": ["Our DFT code, r²SCAN+rVV10 single point with density of states (12 atoms, 256 k-points, 1,800-point k-mesh for the density of states): 2.2 min on 16 vCPUs (AMD EPYC)."]}}